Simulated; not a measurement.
{"formula": "HfZrTiZn", "space_group": "P4mm", "property": "plasma frequency and Fermi velocity", "method": {"name": "r²SCAN", "program": "The DFT code and BoltzTraP2 26.3.1", "known_error": "In our tests on 28 metals, its plasma frequencies missed the measured ones by 13% in the median and were mostly too high, most of all in the magnets Fe and FeSn, at 1.7 and 2.6 times the measured."}, "notes": ["BoltzTraP2 interpolated the bands from 252 irreducible k-points. The sums over the Fermi surface are at 300 K, without spin–orbit coupling. The plasma frequency is Drude's, unscreened. All electrons are taken to have one mean free path λ, which isn't calculated. Correlations that make electrons heavier are left out."], "structure": {"cell": {"a": 3.13, "c": 7.831}, "sites": [["Hf", "1a", 0, 0, 0], ["Zr", "1b", 0.5, 0.5, 0.2915], ["Ti", "1b", 0.5, 0.5, 0.7456], ["Zn", "1a", 0, 0, 0.5399]], "relaxed_in": "r²SCAN", "starting_structure": "a calculated one from the Alexandria database"}, "values": {"plasma_frequency_eV": 3.74, "rms_fermi_velocity_1e5_m_per_s": 3.28, "resistivity_times_mean_free_path_1e-16_ohm_m2": 12.4, "lowest_plasma_frequency_eV": 2.76, "highest_plasma_frequency_eV": 4.14, "resistivity_times_mean_free_path_along_best_axis_1e-16_ohm_m2": 10.2, "resistivity_times_mean_free_path_along_worst_axis_1e-16_ohm_m2": 21.7}, "ground_state": {"method": "r²SCAN", "program": "dft", "energy_above_hull_meV_per_atom": 55, "magnetic_order": "none"}, "notes_on_the_results": {"notes": ["The plasma frequency is 4.14 eV in the ab plane and 2.76 along c, with a root mean square of 3.74. On their own k-mesh, these sums have 0.96 states per eV and atom at the Fermi level.", "The resistivity times λ is 10.2 × 10⁻¹⁶ Ω m² in the ab plane and 21.7 along c, with a harmonic mean of 12.4."]}, "run_times": {"this_property": ["r²SCAN single point with band energies, 3 runs (4 atoms, 588 k-points): from 10 s (bands at 105 k-points) to 22 s (bands at 320 k-points) on 4 vCPUs (AMD EPYC), summing to 50 s.", "BoltzTraP2, band interpolation and Boltzmann transport, 2 runs (4 atoms, 5 bands): 4 s (105 irreducible k-points) and 5 s (252 irreducible k-points) on 4 vCPUs (AMD EPYC).", "Together these used 3.9 vCPU-minutes."]}}